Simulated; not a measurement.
{"formula": "SrCaHf2O6", "space_group": "Pmc2_1", "property": "refractive index and optical absorption", "method": {"name": "r²SCAN by independent particles, moved to HSE06's gap, without excitons, local fields, phonons or spin–orbit coupling", "program": "dft", "known_error": "In our tests on 54 crystals with direct gaps over 1.2 eV, it missed the refractive index measured below the gap by 3% on average, while Abbe numbers were about a quarter too high, and absorption near the edge was often only half the measured."}, "notes": ["The onsets share the error of HSE06's gap. In our tests on 19 crystals other than halides to which it gave over 6 eV, HSE06 missed the measured gap, mostly an edge of absorption, by 0.65 eV on average, and was usually too narrow.", "The remaining notes are on the crystal's structure and ground state.", "The gap in r²SCAN is typically 20 to 30% too narrow, by our tests."], "caution": "Some of these results are doubtful; see the notes after them.", "structure": {"cell": {"a": 8.074, "b": 5.661, "c": 5.77}, "sites": [["Sr", "2a", 0, 0.2396, 0], ["Ca", "2b", 0.5, 0.2573, 0.0815], ["Hf", "4c", 0.2549, 0.2489, 0.5367], ["O", "2a", 0, 0.3242, 0.5529], ["O", "2b", 0.5, 0.1512, 0.4994], ["O", "4c", 0.2118, 0.0429, 0.244], ["O", "4c", 0.3031, 0.4548, 0.8301]], "relaxed_in": "r²SCAN", "starting_structure": "a calculated one from the Alexandria database"}, "values": {"refractive_index_at_long_wavelengths": 1.95, "electronic_permittivity": 3.82, "refractive_index_at_589_nm": 1.98, "refractive_index_at_589_nm_by_polarisation": {"along a": 1.98, "along b": 1.99, "along c": 1.98}, "birefringence_at_long_wavelengths": 0.012, "birefringence_at_589_nm": 0.013, "abbe_number": 45, "onset_of_direct_absorption_at_1_per_μm_eV": 6.13, "onset_above_band_gap_eV": 0.13, "onset_of_direct_absorption_at_10_per_μm_eV": 6.44, "direct_absorption_at_589_nm_per_μm": 0, "efficiency_of_an_ideal_solar_cell_0.5_μm_thick_by_direct_absorption_percent": 0.0}, "ground_state": {"method": "r²SCAN", "program": "dft", "energy_above_hull_meV_per_atom": 10, "magnetic_order": "none"}, "notes_on_the_results": {"notes": ["Every transition is moved up by 1.10 eV, which makes the least direct gap 6.01 eV, as in HSE06. That is also its band gap.", "The transition across r²SCAN's least direct gap, at Γ, is weak: its Kane energy 2|p|²/m is 0.79 eV, as a mean over polarisations (0.86 along a, 0.00 along b and 1.5 along c). That is summed over the 2 transitions within about 0.03 eV of the lowest. The first transition at that point whose mean Kane energy is 1 eV or more lies 0.18 eV higher.", "Some polarisation reaches 1 per μm at 6.08 eV, and at 6.17 eV all of them do, a spread of 0.09 eV. By axis, it is first reached at 6.13 eV along a, 6.17 eV along b and 6.08 eV along c.", "Up to 13 eV, the mean ε₂, smoothed by 0.1 eV, has peaks of 6.1 at 8.5 eV and 4.1 at 11.7 eV.", "Spin–orbit coupling, which is left out, narrows the least direct gap by 0.09 eV, and may move the onsets by as much."]}, "run_times": {"this_property": ["HSE06 single point with band energies (20 atoms, 24 k-points, bands at 5 k-points): 25 s on 16 vCPUs (AMD EPYC).", "r²SCAN single point with independent-particle optics (20 atoms, 72 k-points, 36-point k-mesh for the optics, 206 bands, k·p interpolation between the k-points): 2.3 min on 4 vCPUs (AMD EPYC).", "r²SCAN single point with independent-particle optics (20 atoms, 72 k-points, 1 k-point for the optics, 77 empty bands): 45 s on 4 vCPUs (AMD EPYC).", "Together these used 19 vCPU-minutes."]}}